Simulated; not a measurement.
{"formula": "Nb5Cr4Fe", "space_group": "P4/mmm", "property": "magnetic ground state among collinear orders", "method": {"name": "r²SCAN", "program": "dft", "known_error": "On metals of V to Ni other than oxides and halides in our tests, it told rightly whether a magnet has a net moment or is an antiferromagnet in 82 of 96, made strong magnets' net moments 14% too large on average, and gave moments to 13 of 22 that have no magnetic order. Its competing phases and elements may have used any of our builds. Put on one zero, their energies agreed within 0.13 meV per atom in nine of ten, but about one magnetic run in fifty ended in another state."}, "notes": ["The moments are spins alone, and a site's is that within a sphere whose radius is about 0.4 of its atom's shortest bond.", "A label such as Nb1 counts that element's sites, in the structure's order.", "Moments that are too large can reverse the polarisation's sign, as they do in iron.", "r²SCAN puts the magnetic metals Cr, Fe and Co too low in energy beside many of their compounds, so one that has been made can seem unstable, most of all where that element is among its competing phases.", "In our tests r²SCAN made most magnetic metals' net moments too large, a few by over half. A weak moment can be several times too large, and even a large one may not be real."], "caution": "Some of these results are doubtful; see the notes after them.", "structure": {"cell": {"a": 3.094, "c": 15.48}, "sites": [["Nb", "1a", 0, 0, 0], ["Nb", "2g", 0, 0, 0.2022], ["Nb", "2g", 0, 0, 0.4013], ["Cr", "2h", 0.5, 0.5, 0.1003], ["Cr", "2h", 0.5, 0.5, 0.3014], ["Fe", "1d", 0.5, 0.5, 0.5]], "relaxed_in": "r²SCAN", "starting_structure": "a guess, made by putting other elements into a known structure and scaling its cell"}, "values": {"magnetic_order": "ferrimagnetic", "kind_of_order_is_decided_in_this_method": true, "net_moment_μB_per_formula_unit": 1.99, "magnetisation_T": 0.16, "site_moments_μB": {"Nb1": -0.42, "Nb2": -0.37, "Nb3": 0.04, "Cr1": 1.27, "Cr2": 1.02, "Fe": -1.52}, "spin_polarisation_at_fermi_level_percent": -57, "list_of_orders": [{"order": "the ground state's order (spins opposed in all of the Cr2–Fe pairs at 3.05 Å, none of the Cr1–Cr1 pairs at 3.10 Å and none of the Fe–Fe pairs at 3.10 Å)", "energy_meV_per_magnetic_atom": -4.2}, {"order": "parallel spins", "energy_meV_per_magnetic_atom": 0}, {"order": "spins opposed in all of the Cr2–Fe pairs at 3.05 Å, 1/5 of the Cr1–Cr1 pairs at 3.10 Å and none of the Fe–Fe pairs at 3.10 Å", "energy_meV_per_magnetic_atom": 3.9}]}, "ground_state": {"method": "r²SCAN", "program": "dft", "energy_above_hull_meV_per_atom": 144}, "notes_on_the_results": {"notes": ["By their coarse meshes of k-points, the list's energies can be several meV off.", "The polarisation is averaged over about 0.1 eV, and is negative since it favours the minority spin.", "Spins are opposed in all of the Cr2–Fe pairs at 3.07 Å and in none of the Cr2–Cr2 pairs at 3.09 Å.", "This is the lowest state found from 39 collinear starts. The list's distances and energies, per Cr or Fe atom, are from rougher runs with fewer k-points, on the structure relaxed from parallel spins. With the two compared states relaxed and with the full k-points, this state lies 6.4 meV per Cr or Fe atom below parallel spins. The list leaves out further states, from +4.1 up."]}}